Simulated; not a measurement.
{"formula": "MnNiSb", "space_group": "F-43m", "property": "a calculation that gave no result", "of": "an insulator's band gap by Slater's half-occupation idea, a semilocal stand-in for GW", "method": {"name": "the DFT-1/2 method, starting from the crystal as relaxed in HSE06", "program": "Our DFT code for the ground state", "in_general": "Ferreira, Marques and Teles's method (2008) adds to PBEsol the change in an atom's potential on losing half an electron, cut off to give the widest gap. It is self-consistent, without spin–orbit coupling. Against Tran and Blaha's measured gaps (2017), ours average 0.3 eV too wide for 32 semiconductors (at worst 1.0), and too narrow for five wide-gap oxides (0.5), seven wide-gap halides (1.0), and copper(I) oxide and halides (0.9). Quantum ESPRESSO 7.5's atomic code gives that change in the potential, and VASP the levels. Our own scripts trim the change, add it to the PAW data, choose the shells and radii, and find the band edges."}, "notes": ["Its times may leave out other runs that it had begun."], "structure": {"cell": {"a": 5.931}, "sites": [["Mn", "4a", 0, 0, 0], ["Ni", "4c", 0.25, 0.25, 0.25], ["Sb", "4b", 0.5, 0.5, 0.5]], "relaxed_in": "HSE06", "starting_structure": "a measured one from the Crystallography Open Database"}, "notes_on_the_results": {"notes": ["PBEsol-1/2 corrects the shells at the top of the valence bands, and the crystal is plainly a metal, which has no such top."]}}